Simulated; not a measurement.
{"film": "hydrogenated amorphous silicon carbide (SiC:H) with 42% H", "gas": "H₂", "bond": "Si–C", "reaction": "Si–C + H₂ → Si–H + H–C", "method": "Plane-wave PAW DFT in VASP 6.6.1, at Γ, in fixed periodic cells with one molecule and no spin. The learned potential PET-MAD, with D3(BJ), proposed paths from each bond's roomiest sides, chose the bonds that DFT repeats, and chose the optimiser's steps. r²SCAN+rVV10 converged every minimum and saddle on its own forces at 400 eV, and relaxed down both sides of each saddle. Vibrations, and the energies that an outcome or a doubt quotes, are also at those settings. The other energies are single points at those structures, at 600 eV and with harder PAW datasets for most non-metals, in r²SCAN+rVV10, r²SCAN, rev-vdW-DF2 and PBE0-D3(BJ), of which the last three may prefer other structures. The top and the products were also tried as a triplet and with opposed spins, in r²SCAN+rVV10.", "cells": "The film is modelled by 5 periodic cells, with no surface, which were chosen from 12 for a low energy and a wide gap. Each was built from chosen groups, with no dangling bond, by Wooten, Winer and Weaire's bond switching on our own rough springs, at a chosen 1.95 g/cm³, so its chemistry is assumed, and a deposited film has more defects. The learned potential PET-MAD-S 1.6 then relaxed each, with or without a brief anneal, and kept whichever of 70 or more local disturbances lowered it, and r²SCAN+rVV10 relaxed it to zero stress. This record uses 3 of them, with their atoms relaxed again in VASP.", "atoms_in_a_cell": {"Si": 40, "C": 44, "H": 60}, "check_against_measurements": "These reactions missed our check against the literature, which is thin, and covers only H₂O and H₂ at Si–O, Ge–O, Si–Si and Si–N. With zero-point energies, r²SCAN+rVV10's lowest energies of reaction were 0.5 to 1.6 eV under four measured enthalpies, in silica, a sodium silicate and amorphous silicon, with one sign right. That mean error of 1.1 eV, or 530% of their size, misses both our first mark of 35% and the looser 0.3 eV that replaced it. Looking afterwards, we found each measured value between our lowest and typical ones, so these quickly made cells' most strained bonds are probably weaker than those that such measurements see. Only two of three measured orders were right, as H₂ came out harder to free from silicon than from its nitride. Two barriers met their mark of 25% on average, which says little: H₂'s release from silicon was 36% too high, and SiO₂'s typical barrier for H₂O matched a value that a model only extrapolates from the growth of cracks.", "known_errors": "In 14 such reactions of small molecules, all four functionals put the top too low against CCSD(T), by 0.16 to 0.23 eV on average (12 to 18%). So their agreement doesn't bound the error, and a rate may be 10³ to 10⁴ times too high at 25 °C, though tunnelling would raise the true one. Their energies of reaction were 0.03 to 0.05 eV off (4 to 8%). At 26 bonds in films, none of them a sulphide or selenide, our second DFT code agreed in r²SCAN+rVV10 to about 0.01 eV (1 to 2%). So did a 2×2×2 mesh, but for In₂O₃ and silicon's Si–Si, where it was 0.05 to 0.08 eV higher (3 to 13%). The search can miss the molecule's lowest pose near a bond, which leaves a barrier too low. The rest is by the learned potential. In a cell twice as wide, tops moved by 0.05 eV on average (3%) and products by 0.08 eV (13%), mostly down. The choice of random bonds leaves a typical value unsure by about 0.2 eV (11% of a top, and 27% of an energy of reaction), and a lowest value depends on these cells' few most strained bonds. In eight cases of silicon's compounds with no metal, a search with twice the effort moved no lowest or median top or energy of reaction by over 0.07 eV (7% of their mean size).", "definitions": "The molecule H–Y splits across one of the film's bonds M–X, to give M–Y and X–H. Here M is Si, X is C, and Y is the molecule's other H. Energies over the free gas include the strain of making room in a cell of fixed volume, which a surface would spare, and which can outweigh the bonds' own energies in a dense film or for a large molecule. The molecule reacts alone, inside the film. A second molecule, a surface, a charge or a radical can lower the barrier greatly. Other reactions, as where H goes to an atom that isn't bonded to M, weren't searched, and may be easier or end lower. These products too may lie lower once they have moved further apart. The top is the path's highest saddle, and the barrier counts from the lowest minimum found before it, which is usually the intact molecule near the bond or bound to M. Its way through the film to that minimum isn't included, and may be the slower step. The potential also proposed other forms of the molecule and of the products near the path's two ends, and the ways between those and the path weren't followed. The energy of reaction is that of the products' lowest form found. Where the film relaxed lower once the gas was taken away, energies count from that. Rates are for one bond, by harmonic transition-state theory, with no tunnelling or back reaction. Only the molecule, M, X and X's own H vibrate, none more softly than 60 cm⁻¹. A prefactor goes with the barrier as given, and so holds the zero-point term. The rate at 1 bar is the rate once there times the chance that a molecule is there, in equilibrium with an ideal gas, and free energies have each gas at 1 bar. The film needn't last at these temperatures.", "search": "The cells have 396 such bonds. The potential searched 24 at random, and 24 more whose tops or products were their cell's lowest in a quicker look at the rest. At the random ones it found a saddle at 22, the molecule splitting at another bond first at 1 and no path at 1. Those counts aren't DFT's.", "summary_eV": {"the lowest top over the free gas": {"r²SCAN+rVV10": 1.9, "r²SCAN": 1.99, "rev-vdW-DF2": 2.0, "PBE0-D3(BJ)": 1.79}, "the barrier at the bond with the lowest top": {"r²SCAN+rVV10": 1.16, "r²SCAN": 1.16, "rev-vdW-DF2": 1.21, "PBE0-D3(BJ)": 1.2}, "the lowest energy of reaction": {"r²SCAN+rVV10": -0.84, "r²SCAN": -0.78, "rev-vdW-DF2": -0.65, "PBE0-D3(BJ)": -0.91}, "a typical top over the free gas": {"r²SCAN+rVV10": 2.82, "r²SCAN": 2.93, "rev-vdW-DF2": 2.76, "PBE0-D3(BJ)": 2.8, "note": "It's over 3 bonds."}, "a typical barrier": {"r²SCAN+rVV10": 2.8, "r²SCAN": 2.81, "rev-vdW-DF2": 2.73, "PBE0-D3(BJ)": 2.82, "note": "It's over 3 bonds."}, "a typical energy of reaction": {"r²SCAN+rVV10": 0.61, "r²SCAN": 0.7, "rev-vdW-DF2": 0.66, "PBE0-D3(BJ)": 0.53, "note": "It's over 3 bonds."}}, "methods_agree_on": {"the sign of the lowest energy of reaction": true, "the sign of a typical energy of reaction": true, "the order of the bonds' tops": true, "the order of their energies of reaction": true}, "bonds": [{"cell": 1, "atoms_M_and_X": [32, 66], "chosen_for": "a low top", "outcome": "The path has one saddle.", "over_the_free_gas_and_the_bare_film_eV": {"before the top": {"r²SCAN+rVV10": 0.74, "r²SCAN": 0.83, "rev-vdW-DF2": 0.79, "PBE0-D3(BJ)": 0.59}, "top": {"r²SCAN+rVV10": 2.0, "r²SCAN": 2.09, "rev-vdW-DF2": 2.1, "PBE0-D3(BJ)": 1.92}, "products": {"r²SCAN+rVV10": -0.17, "r²SCAN": -0.09, "rev-vdW-DF2": 0.02, "PBE0-D3(BJ)": -0.34}}, "barrier_eV": {"r²SCAN+rVV10": 1.25, "r²SCAN": 1.26, "rev-vdW-DF2": 1.3, "PBE0-D3(BJ)": 1.32}, "r²SCAN+rVV10": {"zero-point_energies_to_add_eV": {"before the top": 0.14, "top": 0.12, "products": 0.29}, "top's_imaginary_wavenumber_with_the_rest_of_the_film_held_per_cm": 1233, "bare_film": {"M's_neighbours_Å": "C 1.91, C 1.94, C 1.97, Si 2.26", "X's_neighbours_Å": "H 1.10, Si 1.92, Si 1.94, Si 1.98", "angles_at_X_from_M_degrees": [105, 111, 112], "distances_Å": {"M–X": 1.94}, "Bader_charges": {"M": 2.2, "X": -1.99}, "gap_at_Γ_eV": {"r²SCAN+rVV10": 3.16, "PBE0-D3(BJ)": 4.57}}, "before the top": {"distances_Å": {"M–X": 1.94, "M–Y": 2.39, "Y–H": 0.74, "X–H": 3.21}, "Bader_charges": {"M": 2.34, "X": -2.01, "Y": -0.04, "H": 0.01}, "Y's_neighbours_Å": "H 0.74", "gap_at_Γ_eV": {"r²SCAN+rVV10": 3.14, "PBE0-D3(BJ)": 4.55}}, "top": {"distances_Å": {"M–X": 2.31, "M–Y": 1.69, "Y–H": 0.97, "X–H": 1.55}, "Bader_charges": {"M": 2.06, "X": -1.81, "Y": -0.37, "H": 0.08}, "other_bonds_changed": {"made": {"Si(M)–H(H)": 1}}, "gap_at_Γ_eV": {"r²SCAN+rVV10": 2.73, "PBE0-D3(BJ)": 4.09}}, "products": {"distances_Å": {"M–X": 2.96, "M–Y": 1.47, "Y–H": 1.86, "X–H": 1.09}, "Bader_charges": {"M": 2.1, "X": -1.41, "Y": -0.66, "H": 0.05}, "Y's_neighbours_Å": "Si 1.47", "gap_at_Γ_eV": {"r²SCAN+rVV10": 3.2, "PBE0-D3(BJ)": 4.63}}, "atoms_about_M_at_the_top_Å": "Si(M) 0.00 0.00 0.00; H(H) 0.83 0.32 -1.39; H(Y) 0.93 -0.64 -1.26; C -1.71 -0.74 -0.34; C 1.03 -1.17 1.16; Si -0.20 1.58 1.64; C(X) 0.27 1.76 -1.47; H -1.54 -1.77 -0.01; H 1.15 -0.57 2.07; H 2.04 -1.17 0.74; C -1.65 0.53 2.34; H 1.18 1.79 -2.11; H 1.89 -2.05 -1.30; Si -1.01 1.34 -2.80; H 3.12 1.10 0.31; H -0.20 -1.00 -3.17; H -1.10 -2.66 -1.69; H 3.24 -0.19 -0.90; Si 0.42 3.39 -0.51; C -0.21 -0.10 -3.81; H 2.48 0.46 -3.25; H 2.30 2.84 -3.32", "rates": {"25 °C": {"log10_prefactor_per_s": 13.1, "log10_rate_once_there_per_s": -8.1, "log10_rate_at_1_bar_per_s": -28.1, "its_range_over_the_methods": [-29.8, -26.8], "free_energy_of_reaction_eV": 0.43}, "400 °C": {"log10_prefactor_per_s": 12.7, "log10_rate_once_there_per_s": 3.3, "log10_rate_at_1_bar_per_s": -8.8, "its_range_over_the_methods": [-9.6, -8.2], "free_energy_of_reaction_eV": 0.94}, "900 °C": {"log10_prefactor_per_s": 12.5, "log10_rate_once_there_per_s": 7.1, "log10_rate_at_1_bar_per_s": -2.3, "its_range_over_the_methods": [-2.7, -1.9], "free_energy_of_reaction_eV": 1.64}}}}, {"cell": 1, "atoms_M_and_X": [32, 75], "chosen_for": "a low top", "outcome": "The path has one saddle. The products' lowest form is 0.07 eV under the path's own end.", "over_the_free_gas_and_the_bare_film_eV": {"before the top": {"r²SCAN+rVV10": 0.74, "r²SCAN": 0.83, "rev-vdW-DF2": 0.79, "PBE0-D3(BJ)": 0.59}, "top": {"r²SCAN+rVV10": 1.9, "r²SCAN": 1.99, "rev-vdW-DF2": 2.0, "PBE0-D3(BJ)": 1.79}, "products": {"r²SCAN+rVV10": -0.32, "r²SCAN": -0.25, "rev-vdW-DF2": -0.1, "PBE0-D3(BJ)": -0.52}}, "barrier_eV": {"r²SCAN+rVV10": 1.16, "r²SCAN": 1.16, "rev-vdW-DF2": 1.21, "PBE0-D3(BJ)": 1.2}, "r²SCAN+rVV10": {"zero-point_energies_to_add_eV": {"before the top": 0.15, "top": 0.12, "products": 0.28}, "top's_imaginary_wavenumber_with_the_rest_of_the_film_held_per_cm": 1233, "bare_film": {"M's_neighbours_Å": "C 1.91, C 1.94, C 1.97, Si 2.26", "X's_neighbours_Å": "H 1.09, H 1.10, Si 1.93, Si 1.97", "angles_at_X_from_M_degrees": [103, 110, 130], "distances_Å": {"M–X": 1.97}, "Bader_charges": {"M": 2.2, "X": -1.34}, "gap_at_Γ_eV": {"r²SCAN+rVV10": 3.16, "PBE0-D3(BJ)": 4.57}}, "before the top": {"distances_Å": {"M–X": 1.96, "M–Y": 2.37, "Y–H": 0.75, "X–H": 2.69}, "Bader_charges": {"M": 2.32, "X": -1.34, "Y": -0.05, "H": 0.02}, "Y's_neighbours_Å": "H 0.75", "gap_at_Γ_eV": {"r²SCAN+rVV10": 3.14, "PBE0-D3(BJ)": 4.55}}, "top": {"distances_Å": {"M–X": 2.32, "M–Y": 1.7, "Y–H": 0.95, "X–H": 1.58}, "Bader_charges": {"M": 2.11, "X": -1.15, "Y": -0.38, "H": 0.1}, "other_bonds_changed": {"made": {"Si(M)–H(H)": 1}}, "gap_at_Γ_eV": {"r²SCAN+rVV10": 2.79, "PBE0-D3(BJ)": 4.16}}, "products": {"distances_Å": {"M–X": 3.06, "M–Y": 1.47, "Y–H": 2.37, "X–H": 1.09}, "Bader_charges": {"M": 2.06, "X": -0.72, "Y": -0.65, "H": -0.04}, "Y's_neighbours_Å": "Si 1.47", "gap_at_Γ_eV": {"r²SCAN+rVV10": 3.2, "PBE0-D3(BJ)": 4.63}}, "atoms_about_M_at_the_top_Å": "Si(M) 0.00 0.00 0.00; H(H) 0.99 -1.31 -0.21; H(Y) 0.80 -1.02 -1.10; C 0.33 1.43 -1.21; C -1.64 -0.95 -0.11; Si -0.11 1.29 1.89; C(X) 1.17 -1.47 1.36; H -1.37 -1.94 0.25; H 1.30 1.24 -1.69; H 0.99 -0.80 2.21; H 2.26 -1.35 1.19; Si -0.90 1.05 -2.60; H -0.08 -1.27 -2.95; H 2.11 -2.36 -1.08; H -1.01 -2.93 -1.42; H 3.32 -0.45 -0.67; H 2.15 0.64 2.81; C -0.10 -0.38 -3.60; Si 0.83 -3.15 2.08; H 2.59 0.19 -3.03; Si 2.34 -3.77 -0.70; H 3.63 -2.84 2.06", "rates": {"25 °C": {"log10_prefactor_per_s": 13.1, "log10_rate_once_there_per_s": -6.5, "log10_rate_at_1_bar_per_s": -26.6, "its_range_over_the_methods": [-28.3, -24.7], "free_energy_of_reaction_eV": 0.27}, "400 °C": {"log10_prefactor_per_s": 12.8, "log10_rate_once_there_per_s": 4.1, "log10_rate_at_1_bar_per_s": -8.1, "its_range_over_the_methods": [-8.9, -7.3], "free_energy_of_reaction_eV": 0.77}, "900 °C": {"log10_prefactor_per_s": 12.6, "log10_rate_once_there_per_s": 7.6, "log10_rate_at_1_bar_per_s": -1.9, "its_range_over_the_methods": [-2.3, -1.4], "free_energy_of_reaction_eV": 1.43}}}}, {"cell": 2, "atoms_M_and_X": [39, 76], "chosen_for": "being typical", "outcome": "The path has one saddle. The barrier counts from another minimum of the molecule's, which lies 0.09 eV under the path's start.", "over_the_free_gas_and_the_bare_film_eV": {"before the top": {"r²SCAN+rVV10": 0.2, "r²SCAN": 0.3, "rev-vdW-DF2": 0.24, "PBE0-D3(BJ)": 0.14}, "top": {"r²SCAN+rVV10": 2.76, "r²SCAN": 2.87, "rev-vdW-DF2": 2.75, "PBE0-D3(BJ)": 2.77}, "products": {"r²SCAN+rVV10": 0.23, "r²SCAN": 0.33, "rev-vdW-DF2": 0.27, "PBE0-D3(BJ)": 0.22}}, "barrier_eV": {"r²SCAN+rVV10": 2.56, "r²SCAN": 2.57, "rev-vdW-DF2": 2.51, "PBE0-D3(BJ)": 2.64}, "r²SCAN+rVV10": {"zero-point_energies_to_add_eV": {"before the top": 0.1, "top": 0.1, "products": 0.25}, "top's_imaginary_wavenumber_with_the_rest_of_the_film_held_per_cm": 901, "bare_film": {"M's_neighbours_Å": "H 1.49, C 1.88, C 1.91, C 1.92", "X's_neighbours_Å": "H 1.09, H 1.10, Si 1.88, Si 1.88", "angles_at_X_from_M_degrees": [108, 111, 112], "distances_Å": {"M–X": 1.88}, "Bader_charges": {"M": 2.71, "X": -1.44}, "gap_at_Γ_eV": {"r²SCAN+rVV10": 3.07, "PBE0-D3(BJ)": 4.47}}, "before the top": {"distances_Å": {"M–X": 1.88, "M–Y": 3.18, "Y–H": 0.74, "X–H": 3.14}, "Bader_charges": {"M": 2.72, "X": -1.44, "Y": -0.02, "H": 0.0}, "Y's_neighbours_Å": "H 0.74", "gap_at_Γ_eV": {"r²SCAN+rVV10": 3.07, "PBE0-D3(BJ)": 4.47}}, "top": {"distances_Å": {"M–X": 2.28, "M–Y": 1.67, "Y–H": 1.2, "X–H": 1.28}, "Bader_charges": {"M": 2.68, "X": -1.12, "Y": -0.56, "H": 0.1}, "other_bonds_changed": {"made": {"Si(M)–H(H)": 1}}, "gap_at_Γ_eV": {"r²SCAN+rVV10": 3.05, "PBE0-D3(BJ)": 4.46}}, "products": {"distances_Å": {"M–X": 3.48, "M–Y": 1.48, "Y–H": 2.08, "X–H": 1.09}, "Bader_charges": {"M": 2.68, "X": -0.65, "Y": -0.66, "H": -0.04}, "Y's_neighbours_Å": "Si 1.48", "gap_at_Γ_eV": {"r²SCAN+rVV10": 2.97, "PBE0-D3(BJ)": 4.39}}, "atoms_about_M_at_the_top_Å": "Si(M) 0.00 0.00 0.00; H -0.56 1.30 0.45; H(Y) 1.34 0.48 0.86; H(H) 0.97 -0.59 1.25; C 1.02 -0.24 -1.55; C -1.70 -0.79 -0.82; C(X) 0.45 -1.75 1.40; Si -0.61 -0.92 -2.37; H -0.26 -1.65 2.22; H 1.43 -1.90 1.89; H 1.98 2.63 -0.21; Si 0.21 -3.36 0.44; H -1.84 -1.30 2.66; H 3.78 -0.80 0.29; H 1.06 -0.56 3.77; H 2.44 2.42 2.09; H 3.51 -0.71 2.29", "rates": {"25 °C": {"log10_prefactor_per_s": 12.4, "log10_rate_once_there_per_s": -31.0, "log10_rate_at_1_bar_per_s": -40.7, "its_range_over_the_methods": [-42.5, -40.5], "free_energy_of_reaction_eV": 0.78}, "400 °C": {"log10_prefactor_per_s": 12.0, "log10_rate_once_there_per_s": -7.2, "log10_rate_at_1_bar_per_s": -14.3, "its_range_over_the_methods": [-15.2, -14.3], "free_energy_of_reaction_eV": 1.24}, "900 °C": {"log10_prefactor_per_s": 11.8, "log10_rate_once_there_per_s": 0.8, "log10_rate_at_1_bar_per_s": -5.4, "its_range_over_the_methods": [-5.8, -5.3], "free_energy_of_reaction_eV": 1.87}}}}, {"cell": 3, "atoms_M_and_X": [8, 44], "chosen_for": "low products", "outcome": "The path has one saddle. The products' lowest form is 0.11 eV under the path's own end.", "over_the_free_gas_and_the_bare_film_eV": {"before the top": {"r²SCAN+rVV10": 0.92, "r²SCAN": 1.01, "rev-vdW-DF2": 0.94, "PBE0-D3(BJ)": 0.77}, "top": {"r²SCAN+rVV10": 2.0, "r²SCAN": 2.09, "rev-vdW-DF2": 2.03, "PBE0-D3(BJ)": 1.94}, "products": {"r²SCAN+rVV10": -0.84, "r²SCAN": -0.78, "rev-vdW-DF2": -0.65, "PBE0-D3(BJ)": -0.91}}, "barrier_eV": {"r²SCAN+rVV10": 1.08, "r²SCAN": 1.07, "rev-vdW-DF2": 1.09, "PBE0-D3(BJ)": 1.18}, "r²SCAN+rVV10": {"zero-point_energies_to_add_eV": {"before the top": 0.15, "top": 0.15, "products": 0.3}, "top's_imaginary_wavenumber_with_the_rest_of_the_film_held_per_cm": 983, "bare_film": {"M's_neighbours_Å": "C 1.92, C 1.93, C 1.98, C 2.10", "X's_neighbours_Å": "Si 1.83, Si 1.87, Si 1.95, Si 2.10", "angles_at_X_from_M_degrees": [98, 109, 128], "distances_Å": {"M–X": 2.1}, "Bader_charges": {"M": 2.52, "X": -2.63}, "gap_at_Γ_eV": {"r²SCAN+rVV10": 2.92, "PBE0-D3(BJ)": 4.32}}, "before the top": {"distances_Å": {"M–X": 2.09, "M–Y": 3.06, "Y–H": 0.74, "X–H": 3.82}, "Bader_charges": {"M": 2.52, "X": -2.63, "Y": 0.0, "H": -0.02}, "Y's_neighbours_Å": "H 0.74", "gap_at_Γ_eV": {"r²SCAN+rVV10": 2.94, "PBE0-D3(BJ)": 4.34}}, "top": {"distances_Å": {"M–X": 2.78, "M–Y": 1.74, "Y–H": 0.91, "X–H": 1.64}, "Bader_charges": {"M": 2.58, "X": -2.48, "Y": -0.34, "H": 0.05}, "other_bonds_changed": {"made": {"Si(M)–H(H)": 1}}, "gap_at_Γ_eV": {"r²SCAN+rVV10": 2.27, "PBE0-D3(BJ)": 3.67}}, "products": {"distances_Å": {"M–X": 3.66, "M–Y": 1.46, "Y–H": 3.26, "X–H": 1.1}, "Bader_charges": {"M": 2.69, "X": -2.08, "Y": -0.67, "H": 0.0}, "Y's_neighbours_Å": "Si 1.46", "gap_at_Γ_eV": {"r²SCAN+rVV10": 2.94, "PBE0-D3(BJ)": 4.35}}, "atoms_about_M_at_the_top_Å": "Si(M) 0.00 0.00 0.00; H(Y) -1.63 0.43 -0.43; H(H) -1.70 -0.41 -0.10; C 1.75 -0.57 0.36; C -0.37 0.83 1.67; C 0.33 0.66 -1.77; Si 0.07 2.42 -1.30; C(X) -1.93 -1.96 0.39; Si 2.35 1.42 0.69; Si 0.36 -0.56 2.85; H -1.32 2.54 -0.79; Si -0.66 -0.25 -3.14; Si -0.65 -3.14 0.82; H 0.27 -3.35 -0.33; H -0.78 -2.49 -2.25; C -1.56 -1.76 -2.54; Si -2.84 -1.88 -1.21; H -3.33 0.46 -1.71; H -2.61 2.76 0.34; C -3.82 -0.26 -1.04; C -3.47 -0.10 2.13; Si -3.19 -1.91 1.75; Si -4.14 0.73 0.56; C -3.66 2.51 0.19; C -1.51 -4.77 1.24; H -2.42 -4.79 0.62", "rates": {"25 °C": {"log10_prefactor_per_s": 12.5, "log10_rate_once_there_per_s": -5.8, "log10_rate_at_1_bar_per_s": -28.9, "its_range_over_the_methods": [-30.4, -27.9], "free_energy_of_reaction_eV": -0.23}, "400 °C": {"log10_prefactor_per_s": 12.3, "log10_rate_once_there_per_s": 4.2, "log10_rate_at_1_bar_per_s": -9.3, "its_range_over_the_methods": [-9.9, -8.8], "free_energy_of_reaction_eV": 0.3}, "900 °C": {"log10_prefactor_per_s": 12.1, "log10_rate_once_there_per_s": 7.5, "log10_rate_at_1_bar_per_s": -2.6, "its_range_over_the_methods": [-3.0, -2.4], "free_energy_of_reaction_eV": 1.01}}}}, {"cell": 3, "atoms_M_and_X": [30, 75], "chosen_for": "being typical", "outcome": "The path has 2 saddles.", "over_the_free_gas_and_the_bare_film_eV": {"before the top": {"r²SCAN+rVV10": -0.04, "r²SCAN": 0.06, "rev-vdW-DF2": -0.03, "PBE0-D3(BJ)": -0.08}, "top": {"r²SCAN+rVV10": 2.97, "r²SCAN": 3.09, "rev-vdW-DF2": 2.83, "PBE0-D3(BJ)": 2.93}, "products": {"r²SCAN+rVV10": 0.56, "r²SCAN": 0.65, "rev-vdW-DF2": 0.63, "PBE0-D3(BJ)": 0.42}}, "barrier_eV": {"r²SCAN+rVV10": 3.01, "r²SCAN": 3.02, "rev-vdW-DF2": 2.86, "PBE0-D3(BJ)": 3.01}, "r²SCAN+rVV10": {"zero-point_energies_to_add_eV": {"before the top": 0.08, "top": 0.06, "products": 0.27}, "top's_imaginary_wavenumber_with_the_rest_of_the_film_held_per_cm": 1202, "each_step's_start,_saddle_and_end_over_the_path's_start,_at_the_search's_settings,_eV": [[0.0, 3.0, 1.85], [1.85, 2.34, 0.61]], "bare_film": {"M's_neighbours_Å": "C 1.84, C 1.89, C 1.91, C 1.91", "X's_neighbours_Å": "H 1.10, H 1.10, Si 1.84, Si 1.89", "angles_at_X_from_M_degrees": [105, 107, 115], "distances_Å": {"M–X": 1.89}, "Bader_charges": {"M": 2.75, "X": -1.4}, "gap_at_Γ_eV": {"r²SCAN+rVV10": 2.92, "PBE0-D3(BJ)": 4.32}}, "before the top": {"distances_Å": {"M–X": 1.88, "M–Y": 4.3, "Y–H": 0.75, "X–H": 3.29}, "Bader_charges": {"M": 2.75, "X": -1.41, "Y": -0.02, "H": 0.0}, "Y's_neighbours_Å": "H 0.75", "gap_at_Γ_eV": {"r²SCAN+rVV10": 2.92, "PBE0-D3(BJ)": 4.32}}, "top": {"distances_Å": {"M–X": 2.12, "M–Y": 2.5, "Y–H": 1.3, "X–H": 1.29}, "Bader_charges": {"M": 2.69, "X": -1.19, "Y": -0.49, "H": 0.19}, "gap_at_Γ_eV": {"r²SCAN+rVV10": 2.79, "PBE0-D3(BJ)": 4.19}}, "products": {"distances_Å": {"M–X": 3.36, "M–Y": 1.49, "Y–H": 4.26, "X–H": 1.09}, "Bader_charges": {"M": 2.73, "X": -0.76, "Y": -0.67, "H": 0.03}, "Y's_neighbours_Å": "Si 1.49", "gap_at_Γ_eV": {"r²SCAN+rVV10": 2.91, "PBE0-D3(BJ)": 4.32}}, "atoms_about_M_at_the_top_Å": "Si(M) 0.00 0.00 0.00; C -1.00 -1.50 0.37; C -1.07 0.92 -1.24; C 0.99 0.86 1.35; H(H) 1.39 -1.37 0.39; C(X) 1.57 -1.13 -0.87; H -1.66 -1.65 -0.50; H -0.39 -2.40 0.44; H(Y) 1.15 -1.47 1.67; H 0.96 -1.79 -1.50; H -1.94 0.81 1.83; Si 0.71 -0.23 2.96; H 2.48 -1.73 -0.66; Si 2.58 0.19 -1.87; Si 2.95 0.81 1.00; C -0.92 -1.60 3.38; Si 3.60 -1.07 1.99; H 0.93 -2.70 -3.24; C 2.56 -0.38 3.48; H 3.33 -2.44 1.47; H 1.07 -3.38 2.79; H 3.33 -1.85 -3.03; Si 0.14 -2.99 3.89", "rates": {"25 °C": {"log10_prefactor_per_s": 12.4, "log10_rate_once_there_per_s": -38.4, "log10_rate_at_1_bar_per_s": -43.6, "its_range_over_the_methods": [-45.6, -41.3], "free_energy_of_reaction_eV": 1.13}, "400 °C": {"log10_prefactor_per_s": 11.8, "log10_rate_once_there_per_s": -10.7, "log10_rate_at_1_bar_per_s": -15.6, "its_range_over_the_methods": [-16.5, -14.6], "free_energy_of_reaction_eV": 1.59}, "900 °C": {"log10_prefactor_per_s": 11.5, "log10_rate_once_there_per_s": -1.4, "log10_rate_at_1_bar_per_s": -6.1, "its_range_over_the_methods": [-6.6, -5.5], "free_energy_of_reaction_eV": 2.22}}}}, {"cell": 3, "atoms_M_and_X": [35, 81], "chosen_for": "being typical", "outcome": "The path has one saddle.", "over_the_free_gas_and_the_bare_film_eV": {"before the top": {"r²SCAN+rVV10": -0.1, "r²SCAN": -0.01, "rev-vdW-DF2": -0.12, "PBE0-D3(BJ)": -0.13}, "top": {"r²SCAN+rVV10": 2.73, "r²SCAN": 2.84, "rev-vdW-DF2": 2.7, "PBE0-D3(BJ)": 2.69}, "products": {"r²SCAN+rVV10": 1.05, "r²SCAN": 1.13, "rev-vdW-DF2": 1.1, "PBE0-D3(BJ)": 0.94}}, "barrier_eV": {"r²SCAN+rVV10": 2.82, "r²SCAN": 2.84, "rev-vdW-DF2": 2.81, "PBE0-D3(BJ)": 2.81}, "r²SCAN+rVV10": {"zero-point_energies_to_add_eV": {"before the top": 0.04, "top": 0.12, "products": 0.29}, "top's_imaginary_wavenumber_with_the_rest_of_the_film_held_per_cm": 960, "bare_film": {"M's_neighbours_Å": "C 1.88, C 1.91, C 1.91, C 1.93", "X's_neighbours_Å": "H 1.10, H 1.10, Si 1.86, Si 1.88", "angles_at_X_from_M_degrees": [107, 108, 111], "distances_Å": {"M–X": 1.88}, "Bader_charges": {"M": 2.72, "X": -1.46}, "gap_at_Γ_eV": {"r²SCAN+rVV10": 2.92, "PBE0-D3(BJ)": 4.32}}, "before the top": {"distances_Å": {"M–X": 1.88, "M–Y": 4.77, "Y–H": 0.75, "X–H": 3.41}, "Bader_charges": {"M": 2.72, "X": -1.44, "Y": 0.0, "H": -0.01}, "Y's_neighbours_Å": "H 0.75", "gap_at_Γ_eV": {"r²SCAN+rVV10": 2.92, "PBE0-D3(BJ)": 4.32}}, "top": {"distances_Å": {"M–X": 2.22, "M–Y": 1.73, "Y–H": 1.18, "X–H": 1.28}, "Bader_charges": {"M": 2.73, "X": -1.14, "Y": -0.52, "H": 0.1}, "other_bonds_changed": {"made": {"Si(M)–H(H)": 1}}, "gap_at_Γ_eV": {"r²SCAN+rVV10": 2.92, "PBE0-D3(BJ)": 4.31}}, "products": {"distances_Å": {"M–X": 3.1, "M–Y": 1.47, "Y–H": 2.14, "X–H": 1.08}, "Bader_charges": {"M": 2.7, "X": -0.7, "Y": -0.67, "H": -0.01}, "Y's_neighbours_Å": "Si 1.47", "gap_at_Γ_eV": {"r²SCAN+rVV10": 2.97, "PBE0-D3(BJ)": 4.36}}, "atoms_about_M_at_the_top_Å": "Si(M) 0.00 0.00 0.00; H(H) 1.56 -0.29 0.52; H(Y) 0.83 -0.64 1.38; C -0.87 -1.66 -0.09; C -0.39 1.33 1.29; C -0.35 1.03 -1.67; C(X) 2.14 -0.02 -0.59; H 0.60 1.80 1.39; H -1.02 2.10 0.83; H -1.35 1.46 -1.50; H 0.35 1.88 -1.63; H 2.22 1.02 -0.89; H 3.04 -0.23 0.02; Si 0.32 -3.11 0.40; Si 2.12 -1.36 -1.91; Si -0.91 0.76 3.01; C -1.44 -1.06 2.96; H 3.04 -1.07 2.01; C 1.04 -3.03 2.30; Si 0.05 -2.01 3.72; Si 2.91 -2.54 2.24; H 3.15 2.24 -2.28; H 4.78 0.13 -1.29", "rates": {"25 °C": {"log10_prefactor_per_s": 9.6, "log10_rate_once_there_per_s": -38.1, "log10_rate_at_1_bar_per_s": -40.5, "its_range_over_the_methods": [-42.4, -39.9], "free_energy_of_reaction_eV": 1.64}, "400 °C": {"log10_prefactor_per_s": 9.6, "log10_rate_once_there_per_s": -11.6, "log10_rate_at_1_bar_per_s": -14.4, "its_range_over_the_methods": [-15.2, -14.1], "free_energy_of_reaction_eV": 2.14}, "900 °C": {"log10_prefactor_per_s": 9.4, "log10_rate_once_there_per_s": -2.8, "log10_rate_at_1_bar_per_s": -5.5, "its_range_over_the_methods": [-6.0, -5.4], "free_energy_of_reaction_eV": 2.82}}}}], "run_times": ["r²SCAN+rVV10 relaxation of the film alone, in VASP, 3 runs (144 atoms): 176 to 213 s each on 16 vCPUs (AMD EPYC, Intel Xeon).", "a search for the reaction's paths with the learned potential PET-MAD and D3(BJ), 3 runs (146 atoms): 3,290 to 5,017 s each on 8 vCPUs (Intel Xeon).", "r²SCAN+rVV10 search for the saddle and its two sides, in VASP, with the learned potential PET-MAD choosing the steps, 6 runs (146 atoms): 1,451 to 3,119 s each on 16 vCPUs (AMD EPYC, Intel Xeon).", "r²SCAN+rVV10 relaxation of the products, in VASP, with the learned potential PET-MAD choosing the steps, 6 runs (146 atoms): 146 to 275 s each on 16 vCPUs (AMD EPYC).", "single points in r²SCAN+rVV10, then rev-vdW-DF2, then r²SCAN, then PBE0-D3(BJ), in VASP, 22 runs (2 to 146 atoms): 162 to 1,330 s each on 16 vCPUs (AMD EPYC, Intel Xeon).", "r²SCAN+rVV10 vibrations of the reacting atoms, by finite differences, in VASP, 24 runs (144 to 146 atoms): 527 to 1,927 s each on 16 vCPUs (AMD EPYC, Intel Xeon).", "r²SCAN+rVV10 single points with no spin, opposed spins and as a triplet, in VASP, 12 runs (146 atoms): 377 to 699 s each on 16 vCPUs (AMD EPYC, Intel Xeon).", "r²SCAN+rVV10 relaxation of the film once the gas is taken out, in VASP, with the learned potential PET-MAD choosing the steps, 6 runs (144 atoms): 116 to 442 s each on 16 vCPUs (AMD EPYC, Intel Xeon).", "r²SCAN+rVV10 relaxation and vibrations of the free gas, in VASP (2 atoms): 198 s on 16 vCPUs (AMD EPYC)."]}